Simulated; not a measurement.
{"formula": "C14H12O5", "space_group": "P-1", "property": "orbital make-up of the electronic states", "method": {"name": "r²SCAN+rVV10, with Löwdin's projections of the states", "program": "our DFT code", "known_error": "In our tests on 61 crystals, our DFT code and VASP agreed within 0.05 eV on a centre and 1 point on a share nine times in ten, but another choice of orbitals often changes a share by 10 to 60% of itself, and typically moves a centre by 0.1 eV, or by 0.3 for an early metal's d and 0.7 for a metal's p."}, "notes": ["Our DFT code projects the states on free atoms' orbitals, made orthogonal by Löwdin's method, and our own script averages over energy, so counts and shares are approximate.", "A shell's centre is the mean energy of the middle 80% of its filled states, over all its element's atoms, and its marks are the means around their 10% and 90% points. Its count includes its share of the bonds, so a formally empty shell has one too.", "What a shell has below the lowest energy that is counted, as in the 2s bands of N, O and F, is left out, so its count can be short.", "Energies are from the valence-band top, and states are counted down to −12 eV. A shell may have gaps between its marks, so its centre is a mean and needn't be a level. Weight in a distant band can pull a mark far out, and the centre too.", "The shares of the highest filled and the lowest empty state are means over any states that are degenerate with them. Those within 0.3 eV can differ, since a flatter band nearby can outweigh that state.", "The rest of the states lies in shells that aren't named, such as most elements' outer s, or in no orbital, as between the atoms.", "The remaining notes are on the crystal's structure and ground state.", "In a crystal of molecules, the gap in r²SCAN+rVV10 was typically 35 to 45% narrower than by G₀W₀ in our tests."], "structure": {"cell": {"a": 8.105, "b": 8.142, "c": 9.18, "alpha": 88.22, "beta": 97.92, "gamma": 110.49}, "sites": [["C", "2i", 0.0205, 0.1816, 0.1738], ["C", "2i", 0.0262, 0.818, 0.6744], ["C", "2i", 0.0328, 0.3056, 0.5758], ["C", "2i", 0.0786, 0.3065, 0.4339], ["C", "2i", 0.1002, 0.4441, 0.83], ["C", "2i", 0.1236, 0.8247, 0.3914], ["C", "2i", 0.1473, 0.4403, 0.6794], ["C", "2i", 0.1795, 0.9447, 0.6347], ["C", "2i", 0.2104, 0.2141, 0.155], ["C", "2i", 0.2298, 0.9491, 0.4956], ["C", "2i", 0.2946, 0.562, 0.6365], ["C", "2i", 0.3386, 0.5643, 0.4905], ["C", "2i", 0.4421, 0.0903, 0.7918], ["C", "2i", 0.471, 0.7553, 0.1065], ["H", "2i", 0.0302, 0.5423, 0.1752], ["H", "2i", 0.0887, 0.3209, 0.8858], ["H", "2i", 0.1628, 0.8292, 0.2827], ["H", "2i", 0.2107, 0.1282, 0.0664], ["H", "2i", 0.1976, 0.5536, 0.8949], ["H", "2i", 0.2885, 0.1926, 0.255], ["H", "2i", 0.2721, 0.3506, 0.1238], ["H", "2i", 0.3501, 0.0511, 0.4713], ["H", "2i", 0.3289, 0.7074, 0.1126], ["H", "2i", 0.3823, 0.6688, 0.7087], ["H", "2i", 0.5271, 0.6529, 0.1334], ["H", "2i", 0.5094, 0.2, 1.0056], ["O", "2i", 0.0959, 0.849, 0.9316], ["O", "2i", 0.2233, 0.4338, 0.393], ["O", "2i", 0.2749, 0.08, 0.7339], ["O", "2i", 0.4643, 0.6697, 0.4412], ["O", "2i", 0.4946, 0.0177, 0.2337]], "relaxed_in": "r²SCAN+rVV10", "starting_structure": "a measured one from the Crystallography Open Database"}, "values": {"filled_shells": {"C 2p": {"electrons_per_atom": 2.6, "centre_eV": -5.16, "lower_mark_eV": -9.3, "upper_mark_eV": -1.4}, "H 1s": {"electrons_per_atom": 0.7, "centre_eV": -5.17, "lower_mark_eV": -9.0, "upper_mark_eV": -3.3}, "O 2p": {"electrons_per_atom": 4.5, "centre_eV": -4.04, "lower_mark_eV": -8.4, "upper_mark_eV": -0.9}}, "shares_within_0.3_eV_of_the_valence_band_top_percent": {"C 2p": 72, "O 2p": 26, "H 1s": 1, "the rest": 1}, "shares_within_0.3_eV_of_the_conduction_band_bottom_percent": {"C 2p": 77, "O 2p": 16, "H 1s": 3, "the rest": 3}, "shares_of_the_highest_filled_state_percent": {"C 2p": 71, "O 2p": 27, "H 1s": 1, "the rest": 1}, "shares_of_the_lowest_empty_state_percent": {"C 2p": 75, "O 2p": 19, "H 1s": 3, "the rest": 3}}, "ground_state": {"method": "r²SCAN+rVV10", "program": "our DFT code", "energy_above_hull_meV_per_atom": 216, "magnetic_order": "none"}, "notes_on_the_results": {"notes": ["The remaining notes are on the crystal's structure and ground state.", "Its volume ends 9% smaller than in the measured structure from which it began. The calculation leaves out thermal and zero-point expansion."]}, "run_times": {"this_property": ["Our DFT code, r²SCAN+rVV10 single point with density of states (62 atoms, 48 k-points, 384-point k-mesh for the density of states): 2.1 min on 16 vCPUs (AMD EPYC)."]}}